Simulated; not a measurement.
{"material": "A free film of α (corundum, R-3c) Al2O3 with (10-10) faces, 13 layers of cations thick, at its crystal's own lattice, bare", "series": ["A free film of α (corundum, R-3c) Al2O3 with (10-10) faces, at its crystal's own lattice, bare. What changes is the thickness.", "A free film of a compound in the phase α (corundum, R-3c) with (10-10) faces, 13 layers of cations thick, at its crystal's own lattice, bare. What changes is the compound."], "method": "Plane-wave PAW DFT in VASP 6.6.1, with static nuclei and a 600 eV cutoff, on a neutral periodic film of Al52O78 with 14 Å of vacuum and a dipole correction. It was cut from the crystal's r²SCAN+rVV10 structure (indexed on a cell of 4.750, 4.750 and 12.963 Å at 90.0°, 90.0° and 120.0°), with a face of 4.750 × 12.963 Å at 90.0°. Energies are on a 2×1 k-mesh that is shifted off Γ. There is no vibrational energy, substrate or electrode. The learned potential PET-MAD, with an electrostatic term of ours, relaxed 1172 arrangements of a face on 3 cuts of the crystal, with the inside held, and then 61 whole films. It also relaxed 11 starts made from the forms that like films take at another thickness or strain, in a smaller cell or in a like compound. With steps from PET-MAD, r²SCAN+rVV10 relaxed 6 structures, and this is the lowest that keeps the phase. The others ended +0.08, +0.16, +0.16, +0.25 and +0.26 eV from it. No larger cell was searched, and no other phase unless this film or a like one fell into it. Every atom was free, with no symmetry. The other functionals' values are single points on that structure and on its crystal's. By our own marks, a film keeps its phase if at most a twentieth of its middle layers' bonds break, as few are new, and as vectors they lie within 0.35 Å of the crystal's on average. A bond that moves by over 1.2 Å counts as broken.", "known_errors": ["r²SCAN+rVV10's bare surface energies, as means over Wulff shapes, against 17 measured on oxides, nearly all by calorimetry on powders: 28% off on average (our mark is 25%), and 7 are too large in size; the changes between them are 79% off (mark 50%), and 37 of 49 go the right way. This missed our marks. The measurements disagree too: monoclinic ZrO2 has 3.45 J/m² by its heat of solution (Radha et al., 2009), and 1.93 by that of adsorbing water (Drazin and Castro, 2015).", "r²SCAN+rVV10's shifts of the outer atoms, against 18 from diffraction on TiO2, Al2O3, MgO and ZnO: 64% off on average (our mark is 40%), and 12 are too large in size; 16 of 18 have the right sign. This missed our marks.", "The crystals' ionisation energies in HSE06, one-shot or self-consistent, against 9 from photoemission on oxides and GaN: 7% off on average (our mark is 10%), and 3 are too large in size; the changes between them are 71% off (mark 50%), and 24 of 27 go the right way. This missed our marks.", "A search with twice the effort, from another seed, found a lower form, by over 0.02 J/m², in 0 of 40 bare films that keep their phase. The largest gain was 0.00 J/m², or 0% of their mean surface energy.", "The records give the forms so found, but a film with no such start may have missed as much.", "In PBEsol, Quantum ESPRESSO's energies for each area differ from VASP's by 1.1% on average, in 82 of our bare films.", "On average over the 27 of our bare Al2O3 films that had both, one-shot HSE06 differs from self-consistent HSE06 by 0.2% in the energy for each area, +0.06 eV (+0.8%) in the ionisation energy and -0.01 eV (-0.2%) in the gap."], "thickness_at_the_crystal's_density_nm": 1.78, "r²SCAN+rVV10_phase": "Of the 168 bonds that its middle has as cut, it has broken 0, and it has made 0 new. As vectors they lie 0.03 Å from the crystal's. The coordination there is 5.8. So it keeps its phase.", "energies": {"about": "The film's energy over that of its crystal, for the area of its two faces, so it's their mean.", "surface_energy_J_per_m2": {"r²SCAN+rVV10": 2.659, "r²SCAN": 2.399, "PBEsol": 2.294, "LDA": 2.598, "spread_as_percent_of_the_main_value": 14}, "the_compound's_usual_phase": "α (corundum, R-3c)", "the_film's_energy_over_that_phase's_crystal_meV_per_cation": {"r²SCAN+rVV10": 393.0, "r²SCAN": 354.5, "PBEsol": 339.0, "LDA": 384.0}}, "r²SCAN+rVV10_stress": {"about": "The film's stress beyond its crystal's, as the mean of its two faces. It's positive where a face would shrink, and x is along the cell's first axis.", "surface_stress_N_per_m": {"xx": 3.03, "yy": 4.83, "xy": 0.0}}, "levels_eV": {"the_top's_vacuum_over_the_bottom's": {"r²SCAN+rVV10": 0.0, "r²SCAN": 0.0, "PBEsol": 0.0, "LDA": 0.0}}, "r²SCAN+rVV10_structure": {"about": "Coordinations are Hoppe's effective ones, with their weighted bond lengths. An anion's charge is Bader's, with its hydrogens'. A face's anions are those down to 1.2 Å under its outer layer of cations.", "space_group_within_0.05_A": "P2/c", "its_cut_leaves_two_like_faces": true, "the_crystal": {"coordination": 5.8, "bond_A": 1.899, "bader_charge_e": 2.52, "anions": ["6 O on 4 cations at 1.91 Å, -1.68 e"]}, "layers_of_cations_from_the_top": {"coordination": [3.8, 5.0, 5.5, 5.7, 5.8, 5.8, 5.8, 5.8, 5.8, 5.7, 5.5, 5.0, 3.8], "bond_A": [1.806, 1.876, 1.89, 1.897, 1.901, 1.9, 1.897, 1.9, 1.901, 1.897, 1.89, 1.876, 1.806], "bader_charge_e": [2.49, 2.51, 2.51, 2.52, 2.52, 2.52, 2.52, 2.52, 2.52, 2.52, 2.51, 2.51, 2.49]}, "spacings_between_them_A": [1.373, 1.469, 1.326, 1.403, 1.36, 1.375, 1.375, 1.36, 1.403, 1.326, 1.469, 1.373], "their_changes_from_the_crystal's_percent": [0.2, 7.1, -3.3, 2.4, -0.8, 0.3, 0.3, -0.8, 2.3, -3.3, 7.1, 0.2], "each_face's_anions_and_any_foreign_ones_inside": {"top": ["2 O on 2 cations at 1.76 Å, -1.63 e", "4 O on 3 cations at 1.88 Å, -1.66 e"], "bottom": ["2 O on 2 cations at 1.76 Å, -1.63 e", "4 O on 3 cations at 1.88 Å, -1.66 e"]}, "cell_A": [[4.75, 0.0, 0.0], [0.0, 12.963, 0.0], [0.0, 0.0, 32.0]], "fractional_positions": {"O": "0.4020 0.1212 0.7817; 0.6008 0.6212 0.7817; 0.6988 0.8852 0.7654; 0.3035 0.3852 0.7654; 0.8440 0.2507 0.7515; 0.1584 0.7507 0.7515; 0.2693 0.9441 0.7219; 0.7329 0.4441 0.7219; 0.2987 0.2394 0.7127; 0.7036 0.7395 0.7127; 0.3243 0.5718 0.7122; 0.6778 0.0718 0.7122; 0.8277 0.2478 0.6728; 0.1744 0.7478 0.6728; 0.1748 0.4104 0.6706; 0.8273 0.9104 0.6706; 0.1872 0.0863 0.6700; 0.8148 0.5863 0.6700; 0.6448 0.0813 0.6321; 0.3571 0.5813 0.6321; 0.2979 0.9164 0.6296; 0.7040 0.4164 0.6296; 0.3429 0.2500 0.6237; 0.6590 0.7500 0.6237; 0.1581 0.4172 0.5899; 0.8437 0.9172 0.5899; 0.8061 0.2502 0.5858; 0.1957 0.7502 0.5857; 0.1501 0.0827 0.5822; 0.8517 0.5827 0.5822; 0.3472 0.2497 0.5460; 0.6544 0.7497 0.5460; 0.6929 0.0830 0.5427; 0.3087 0.5830 0.5427; 0.6555 0.4165 0.5396; 0.3462 0.9165 0.5395; 0.1533 0.0830 0.5035; 0.8483 0.5830 0.5035; 0.1958 0.4165 0.5000; 0.8058 0.9165 0.5000; 0.8483 0.2500 0.4965; 0.1532 0.7500 0.4965; 0.6554 0.4166 0.4604; 0.3461 0.9165 0.4604; 0.3086 0.2501 0.4572; 0.6928 0.7501 0.4572; 0.3470 0.5833 0.4540; 0.6544 0.0833 0.4540; 0.8515 0.2503 0.4178; 0.1499 0.7503 0.4178; 0.1956 0.0829 0.4142; 0.8057 0.5829 0.4142; 0.1577 0.4159 0.4101; 0.8436 0.9159 0.4101; 0.3425 0.5831 0.3763; 0.6588 0.0831 0.3763; 0.7036 0.4168 0.3704; 0.2976 0.9168 0.3704; 0.3568 0.2518 0.3679; 0.6444 0.7518 0.3679; 0.1868 0.7468 0.3299; 0.8145 0.2468 0.3299; 0.1743 0.4228 0.3294; 0.8268 0.9228 0.3294; 0.1741 0.0853 0.3271; 0.8271 0.5853 0.3271; 0.3239 0.2614 0.2878; 0.6772 0.7614 0.2878; 0.2980 0.5937 0.2872; 0.7031 0.0938 0.2872; 0.2686 0.8891 0.2780; 0.7322 0.3891 0.2780; 0.1577 0.0825 0.2484; 0.8432 0.5826 0.2484; 0.3028 0.4480 0.2346; 0.6981 0.9480 0.2346; 0.4009 0.7120 0.2183; 0.5995 0.2120 0.2183", "Al": "0.4769 0.2468 0.7623; 0.5255 0.7468 0.7623; 0.5082 0.0078 0.7568; 0.4941 0.5078 0.7568; 0.0300 0.3576 0.7228; 0.9723 0.8576 0.7228; 0.0243 0.6576 0.7105; 0.9778 0.1576 0.7105; 0.4823 0.9798 0.6732; 0.5197 0.4798 0.6732; 0.4890 0.1841 0.6682; 0.5131 0.6841 0.6682; 0.0000 0.3149 0.6299; 0.0019 0.8149 0.6299; 0.9911 0.0178 0.6287; 0.0109 0.5178 0.6287; 0.5037 0.3517 0.5860; 0.4981 0.8517 0.5860; 0.4976 0.1475 0.5849; 0.5041 0.6475 0.5849; 0.9991 0.9814 0.5430; 0.0026 0.4814 0.5430; 0.9995 0.1856 0.5429; 0.0022 0.6855 0.5429; 0.5020 0.3147 0.5001; 0.4995 0.8147 0.5001; 0.4996 0.0183 0.4999; 0.5020 0.5183 0.4999; 0.0021 0.1475 0.4571; 0.9993 0.6475 0.4571; 0.0025 0.3517 0.4570; 0.9990 0.8517 0.4570; 0.5040 0.1856 0.4151; 0.4974 0.6856 0.4151; 0.5033 0.4814 0.4140; 0.4980 0.9814 0.4139; 0.0105 0.3153 0.3713; 0.9907 0.8153 0.3713; 0.0017 0.0182 0.3701; 0.9995 0.5182 0.3700; 0.4884 0.6490 0.3317; 0.5128 0.1491 0.3317; 0.5193 0.3534 0.3267; 0.4819 0.8534 0.3267; 0.0240 0.1756 0.2895; 0.9771 0.6756 0.2894; 0.0293 0.4757 0.2772; 0.9715 0.9756 0.2772; 0.5074 0.8255 0.2432; 0.4934 0.3255 0.2432; 0.4761 0.5864 0.2376; 0.5248 0.0864 0.2376"}}, "run_times": ["a crystal's r²SCAN+rVV10 relaxation in VASP, with steps from PET-MAD (10 atoms): 409 s on 8 vCPUs (AMD EPYC).", "a search of the faces with the learned potential PET-MAD, 4 runs (130 atoms): 212 to 1,325 s each on 16 vCPUs (AMD EPYC, Intel Xeon).", "a film's r²SCAN+rVV10 relaxation in VASP, with steps from PET-MAD, 6 runs (130 atoms): 811 to 1,128 s each on 32 vCPUs (AMD EPYC, Intel Xeon).", "relaxations with the learned potential PET-MAD, 4 runs (130 atoms): 44 to 82 s each on 8 vCPUs (AMD EPYC, Intel Xeon).", "a film's single points in VASP, in r²SCAN+rVV10, r²SCAN, PBEsol and the LDA, with Bader's charges by critic2 (130 atoms): 1,990 s on 32 vCPUs (AMD EPYC).", "a crystal's single points in VASP, in r²SCAN+rVV10, r²SCAN, PBEsol and the LDA, with Bader's charges by critic2, 2 runs (10 atoms): 185 to 321 s each on 8 vCPUs (AMD EPYC).", "a crystal's one-shot HSE06 single point in VASP, after one in r²SCAN+rVV10 (10 atoms): 212 s on 8 vCPUs (AMD EPYC).", "a crystal's one-shot HSE06 single point in VASP, after one in r²SCAN+rVV10 (10 atoms): 375 s on 16 vCPUs (AMD EPYC)."]}